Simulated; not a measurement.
{"formula": "Ir2MnAl", "space_group": "Fm-3m", "property": "orbital make-up of the electronic states", "method": {"name": "r²SCAN, with Löwdin's projections of the states", "program": "our DFT code", "known_error": "In our tests on 61 crystals, our DFT code and VASP agreed within 0.05 eV on a centre and 1 point on a share nine times in ten, but another choice of orbitals often changes a share by 10 to 60% of itself, and typically moves a centre by 0.1 eV, or by 0.3 for an early metal's d and 0.7 for a metal's p."}, "notes": ["Our DFT code projects the states on free atoms' orbitals, made orthogonal by Löwdin's method, and our own script averages over energy, so counts and shares are approximate.", "A shell's centre is the mean energy of the middle 80% of its filled states, over all its element's atoms, and its marks are the means around their 10% and 90% points. Its count includes its share of the bonds, so a formally empty shell has one too.", "Energies are from the Fermi level, and states are counted down to −12 eV, or −17 for Al 3p. A shell may have gaps between its marks, so its centre is a mean and needn't be a level. Weight in a distant band can pull a mark far out, and the centre too.", "Densities of states are of both spins, and are converged to about 5%, except beside narrow peaks and in dips. Those at the Fermi level are averaged over about 0.1 eV, so beside a steep edge they take in its tail.", "The rest of the states lies in shells that aren't named, such as most elements' outer s, or in no orbital, as between the atoms. Most metals' empty p shells aren't projected on, so their neighbours' counts and shares take in part of that weight.", "These states are calculated without spin–orbit coupling, which would split Ir 5d.", "The remaining notes are on the crystal's structure and ground state.", "r²SCAN can give a metal moments that are too large, or that the real one lacks, and can choose the wrong order."], "caution": "The crystal's structure or ground state is in some doubt; see the notes after the results.", "values": {"filled_shells": {"Ir 5d": {"electrons_per_atom": 8.2, "centre_eV": -3.4, "lower_mark_eV": -5.8, "upper_mark_eV": -1.3}, "Mn 3d": {"electrons_per_atom": 5.5, "centre_eV": -3.07, "lower_mark_eV": -5.4, "upper_mark_eV": -1.1}, "Al 3p": {"electrons_per_atom": 2.4, "centre_eV": -4.61, "lower_mark_eV": -7.5, "upper_mark_eV": -1.6}}, "states_at_the_fermi_level_per_eV_per_atom": 0.44, "mean_states_per_eV_per_atom_in_ranges_from_the_fermi_level": {"−1.5 to 0 eV": 0.48, "−0.3 to 0 eV": 0.47, "0 to 0.3 eV": 0.35, "0 to 1.5 eV": 0.42}, "shares_at_the_fermi_level_percent": {"Ir 5d": 65, "Mn 3d": 21, "Al 3p": 6, "the rest": 8}, "states_at_the_fermi_level_per_eV_per_atom_of_its_element": {"Ir 5d": 0.57, "Mn 3d": 0.38, "Al 3p": 0.11}}, "structure": {"cell": {"a": 6.032}, "sites": [["Ir", "8c", 0.25, 0.25, 0.25], ["Mn", "4a", 0, 0, 0], ["Al", "4b", 0.5, 0.5, 0.5]], "relaxed_in": "r²SCAN", "starting_structure": "a calculated one from the Materials Project"}, "ground_state": {"method": "r²SCAN", "program": "our DFT code", "energy_above_hull_meV_per_atom": 18, "magnetic_order": "antiferromagnetic"}, "notes_on_the_results": {"notes": ["Within 1.5 eV of the Fermi level the density of states, per eV and atom and averaged over about 0.1 eV, is highest (0.75) at the lower end of that range. Within 1.5 eV of the Fermi level it is lowest (0.21) at +0.60 eV.", "The remaining notes are on the crystal's structure and ground state.", "In its magnetic order, a distortion shifts atoms by up to 0.01 Å, which is averaged out in the structure that is given."]}, "run_times": {"this_property": ["Our DFT code, r²SCAN single point with density of states (8 atoms, 10×10×10 k-mesh, 18×18×18 k-mesh for the density of states, spin-polarised): 52 s on 16 vCPUs (AMD EPYC)."]}}